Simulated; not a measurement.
{"formula": "La2MgNiO6", "space_group": "R-3", "property": "orbital make-up of the electronic states", "method": {"name": "r²SCAN+U (U = 2.4 eV on Ni), with Löwdin's projections of the states", "program": "our DFT code", "known_error": "In our tests on eleven compounds of Cr to Ni, VASP's U, which acts on other orbitals than our DFT code's, gave the d states 1 to 9 points more of the valence edge, in one made the lowest empty state another band's, and moved the d states' centre up by up to 0.4 eV and the anion's p down by up to 0.6 in the five where those were compared, while another choice of orbitals often changes a share by 10 to 60% of itself."}, "notes": ["Our DFT code projects the states on free atoms' orbitals, made orthogonal by Löwdin's method, and our own script averages over energy, so counts and shares are approximate.", "A shell's centre is the mean energy of the middle 80% of its filled states, over all its element's atoms, and its marks are the means around their 10% and 90% points. Its count includes its share of the bonds, so a formally empty shell has one too.", "What a shell has below the lowest energy that is counted, as in the 2s bands of N, O and F, is left out, so its count can be short.", "Energies are from the valence-band top, and states are counted down to −12 eV. A shell may have gaps between its marks, so its centre is a mean and needn't be a level. Weight in a distant band can pull a mark far out, and the centre too.", "The U lowers the filled states of the shell that it acts on and raises the empty ones, so these figures depend on its size.", "The shares of the highest filled and the lowest empty state are means over any states that are degenerate with them. Those within 0.3 eV can differ, since a flatter band nearby can outweigh that state.", "The rest of the states lies in shells that aren't named, such as most elements' outer s, or in no orbital, as between the atoms. Most metals' empty p shells aren't projected on, so their neighbours' counts and shares take in part of that weight.", "The d shell of La is wide enough to take in part of the neighbours' states, so its weight in the filled states can be too high.", "The f shell of La is empty in the free atom, so its count is mixed in from other states, and its weight in the filled states depends much on the projection.", "The remaining notes are on the crystal's structure and ground state.", "In a compound of low-spin Fe, Co or Ni without moments, the gap in r²SCAN+U can be too wide as well as too narrow."], "structure": {"cell": {"a": 5.476, "c": 13.177}, "sites": [["La", "6c", 0, 0, 0.2508], ["Mg", "3a", 0, 0, 0], ["Ni", "3b", 0, 0, 0.5], ["O", "18f", 0.0152, 0.4569, 0.2475]], "relaxed_in": "r²SCAN+U (U = 2.4 eV on Ni)", "starting_structure": "a calculated one from the Materials Project"}, "values": {"filled_shells": {"La 5d": {"electrons_per_atom": 1.1, "centre_eV": -2.33, "lower_mark_eV": -4.7, "upper_mark_eV": -0.7}, "La 4f": {"electrons_per_atom": 0.2, "centre_eV": -1.47, "lower_mark_eV": -4.0, "upper_mark_eV": -0.5}, "Ni 3d": {"electrons_per_atom": 7.9, "centre_eV": -3.72, "lower_mark_eV": -4.9, "upper_mark_eV": -1.0}, "O 2p": {"electrons_per_atom": 4.9, "centre_eV": -2.01, "lower_mark_eV": -4.6, "upper_mark_eV": -0.4}}, "shares_within_0.3_eV_of_the_valence_band_top_percent": {"O 2p": 92, "Ni 3d": 2, "La 5d": 2, "La 4f": 1, "the rest": 3}, "shares_within_0.3_eV_of_the_conduction_band_bottom_percent": {"Ni 3d": 50, "O 2p": 39, "La 5d": 1, "La 4f": 1, "the rest": 9}, "shares_of_the_highest_filled_state_percent": {"O 2p": 97, "La 4f": 1, "the rest": 2}, "shares_of_the_lowest_empty_state_percent": {"Ni 3d": 52, "O 2p": 35, "La 5d": 1, "La 4f": 1, "the rest": 11}}, "ground_state": {"method": "r²SCAN+U", "program": "our DFT code", "energy_above_hull_meV_per_atom": 0, "magnetic_order": "none"}, "run_times": {"this_property": ["Our DFT code, r²SCAN+U single point with density of states (10 atoms, 6×6×6 k-mesh, 13×13×13 k-mesh for the density of states): 16 s on 16 vCPUs (AMD EPYC)."]}}